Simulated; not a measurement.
{"formula": "LaGaGe2", "space_group": "P-3m1", "property": "Bader charges", "method": {"name": "r²SCAN, with Bader's analysis of the density", "program": "our DFT code", "known_error": "In our tests on over 100 crystals, our DFT code's and VASP's mean charges of an element differed by 0.01 e in the median, and by about 0.3 e at most, in perchlorates, where our DFT code's match a calculation with all the electrons."}, "notes": ["Sites are numbered by element in the order of the structure's list, and are given only where an element's atoms differ by 0.05 e or more.", "A Bader charge is not an oxidation state: in a salt it's usually smaller, and in an alloy it also counts how the atoms share the space.", "Our own script averages the atoms' charges, and gives any maximum of the density on a bond between two like atoms of a non-metal or metalloid to those atoms.", "Electrons between the atoms, as in an electride, count as an atom's unless the density has a maximum there."], "values": {"mean_charges_e": {"La": 1.47, "Ga": 0.23, "Ge": -0.85}, "charges_of_unlike_sites_e": {"Ge1": -0.77, "Ge2": -0.93}, "mean_basin_volumes_Å3": {"La": 23.5, "Ga": 19.1, "Ge": 25.1}}, "structure": {"cell": {"a": 4.366, "c": 11.252}, "sites": [["La", "2c", 0, 0, 0.1907], ["Ga", "2d", "1/3", "2/3", 0.4103], ["Ge", "2d", "1/3", "2/3", 0.0163], ["Ge", "2d", "1/3", "2/3", 0.6377]], "relaxed_in": "r²SCAN", "starting_structure": "a calculated one, made by putting other elements into a structure from the Materials Project or the Crystallography Open Database and relaxing it with the learned potential PET-OMat"}, "ground_state": {"method": "r²SCAN", "program": "our DFT code", "energy_above_hull_meV_per_atom": 64, "magnetic_order": "none"}, "run_times": {"this_property": ["Our DFT code, r²SCAN single point with Bader charges (8 atoms, 605 k-points): 38 s on 4 vCPUs (Intel Xeon)."]}}